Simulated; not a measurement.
{"formula": "Sr2Ir5Zn12", "space_group": "R-3m", "property": "orbital make-up of the electronic states", "method": {"name": "r²SCAN, with Löwdin's projections of the states", "program": "our DFT code", "known_error": "In our tests on 61 crystals, our DFT code and VASP agreed within 0.05 eV on a centre and 1 point on a share nine times in ten, but another choice of orbitals often changes a share by 10 to 60% of itself, and typically moves a centre by 0.1 eV, or by 0.3 for an early metal's d and 0.7 for a metal's p."}, "notes": ["Our DFT code projects the states on free atoms' orbitals, made orthogonal by Löwdin's method, and our own script averages over energy, so counts and shares are approximate.", "A shell's centre is the mean energy of the middle 80% of its filled states, over all its element's atoms, and its marks are the means around their 10% and 90% points. Its count includes its share of the bonds, so a formally empty shell has one too.", "In our tests against measurement (in arXiv:1505.05245 and arXiv:2007.11150), r²SCAN put the d states of Zn and Cd 1.6 to 3.2 eV too high.", "Energies are from the Fermi level, and states are counted down to −12 eV, or −17 for Zn 3d. A shell may have gaps between its marks, so its centre is a mean and needn't be a level. Weight in a distant band can pull a mark far out, and the centre too.", "Densities of states are of both spins, and are converged to about 5%, except beside narrow peaks and in dips. Those at the Fermi level are averaged over about 0.1 eV, so beside a steep edge they take in its tail.", "The rest of the states lies in shells that aren't named, such as most elements' outer s, or in no orbital, as between the atoms. Most metals' empty p shells aren't projected on, so their neighbours' counts and shares take in part of that weight.", "The empty d shell of Sr is projected on for the shares, and not for the counts.", "The d shell of Sr is wide enough to take in part of the neighbours' states, so its weight at the Fermi level can be too high.", "These states are calculated without spin–orbit coupling, which would split Ir 5d."], "caution": "The crystal's structure or ground state is in some doubt; see the notes after the results.", "values": {"filled_shells": {"Ir 5d": {"electrons_per_atom": 8.4, "centre_eV": -2.98, "lower_mark_eV": -5.7, "upper_mark_eV": -0.7}, "Zn 3d": {"electrons_per_atom": 10.0, "centre_eV": -7.57, "lower_mark_eV": -8.1, "upper_mark_eV": -7.0}}, "states_at_the_fermi_level_per_eV_per_atom": 0.56, "mean_states_per_eV_per_atom_in_ranges_from_the_fermi_level": {"−1.5 to 0 eV": 0.51, "−0.3 to 0 eV": 0.66, "0 to 0.3 eV": 0.5, "0 to 1.5 eV": 0.41}, "shares_at_the_fermi_level_percent": {"Ir 5d": 44, "Sr 4d": 16, "Zn 3d": 2, "the rest": 38}, "states_at_the_fermi_level_per_eV_per_atom_of_its_element": {"Sr 4d": 0.87, "Ir 5d": 0.94, "Zn 3d": 0.015}}, "structure": {"cell": {"a": 9.12, "c": 13.099}, "sites": [["Sr", "6c", 0, 0, 0.3379], ["Ir", "6c", 0, 0, 0.096], ["Ir", "9d", 0.5, 0, 0.5], ["Zn", "18f", 0.2843, 0, 0], ["Zn", "18h", 0.1587, 0.8413, 0.1819]], "relaxed_in": "r²SCAN", "starting_structure": "a calculated one from the Alexandria database"}, "ground_state": {"method": "r²SCAN", "program": "our DFT code", "energy_above_hull_meV_per_atom": 82, "magnetic_order": "ferromagnetic", "kind_of_order_is_decided_in_this_method": false}, "notes_on_the_results": {"notes": ["Within 1.5 eV of the Fermi level the density of states, per eV and atom and averaged over about 0.1 eV, is highest (0.70) at −0.20 eV. It stays above half of that from −0.97 to +1.18 eV. Within 1.5 eV of the Fermi level it is lowest (0.27) at −1.10 eV.", "The remaining notes are on the crystal's structure and ground state.", "The magnetic order is undecided, since the lowest states are too close to rank with confidence. DFT often gives a metal weak moments that the real one lacks, so this one's may not be real.", "The moments vanish in a run with spin–orbit coupling, so the magnetic order that is given may exist only without it."]}, "run_times": {"this_property": ["Our DFT code, r²SCAN single point with density of states, 2 runs (19 atoms, 6×6×6 k-mesh, 10×10×10 k-mesh for the density of states, spin-polarised): 49 to 50 s each on 16 vCPUs (AMD EPYC).", "Of these, the runs added for the analysis of the shells (methods run: r²SCAN) used 13 vCPU-minutes.", "Of these, the runs added for the analysis of the Fermi level (methods run: r²SCAN) used 13 vCPU-minutes.", "A calculation may also rest on runs that weren't added for it."]}}